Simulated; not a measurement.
{"formula": "Ca2Te3O8", "space_group": "C2/c", "property": "relaxed structure and formation energy", "method": {"name": "r²SCAN", "program": "our DFT code", "known_error": "On oxides and halides in our tests, it missed measured formation enthalpies by 0.07 eV per atom and volumes by 1% on average. Its competing phases and elements may have used one too. Put on one zero, their energies agreed within 0.13 meV per atom in nine of ten, but about one magnetic run in fifty ended in another state."}, "notes": ["A learned potential took the relaxation's first steps, and DFT finished it. No distortion of lower symmetry was looked for, except any that an order of spins or orbitals brings, so the crystal may be unstable against one.", "The values with spin–orbit coupling rest on a further run, with no atom moved. All the others leave it out. In our tests on six compounds, our DFT code and VASP differed by 0.01 eV per atom on average in the coupling's effect on the formation energy.", "The hull is built from a list of measured and predicted phases of these elements, in the same method. Most of those were relaxed by a learned potential and then loosely by DFT, which in a few left the potential's cell as it was.", "A label such as Te1 counts that element's sites, in the structure's order.", "The formation energy is relative to fcc Ca, trigonal Te and O₂ molecules.", "The gap in r²SCAN is typically 20 to 30% too narrow, by our tests."], "values": {"formation_energy_eV_per_atom": -1.889, "energy_above_hull_meV_per_atom": 16, "cohesive_energy_eV_per_atom": 4.48, "band_gap_eV": 4.12, "gap_is_direct": true, "least_direct_gap_eV": 4.12, "density_g_per_cm3": 4.07, "volume_Å3_per_atom": 18.56, "magnetic_order": "none", "formation_energy_with_spin_orbit_eV_per_atom": -1.877, "band_gap_with_spin_orbit_eV": 4.09, "least_direct_gap_with_spin_orbit_eV": 4.09, "dimensions_of_bonding": 3, "is_polar": false, "nearest_neighbours_Å": {"Te–O": 1.85, "Ca–O": 2.26}, "neighbours": {"Ca": "6 O at 2.26 to 2.45 Å [1 more O at 3.21 Å]", "Te1": "4 O (2 at 1.85 and 2 at 2.13 Å, the nearest two 104° apart)", "Te2": "3 O (1 at 1.86, 1 at 1.90 and 1 at 1.94 Å) [TeO₃ trigonal pyramid]", "O1": "1 Te at 1.85 Å and 1 Ca at 2.26 Å", "O2": "2 Te at 1.94 and 2.13 Å (122° apart) and 1 Ca at 2.41 Å", "O3 and O4": "1 Te at 1.86 to 1.90 Å and 2 Ca at 2.30 to 2.45 Å"}, "shortest_distances_of_other_pairs_Å": {"Ca–Ca": 3.7}, "lowest_mixture_of_other_formulas": [{"formula": "Ca4Te5O14", "space_group": "Pbca", "share_of_atoms": 0.59, "formation_energy_eV_per_atom": -2.008, "structure_is_from": "the Materials Project"}, {"formula": "CaTe2O5", "space_group": "P2_1/c", "share_of_atoms": 0.41, "formation_energy_eV_per_atom": -1.757, "structure_is_from": "the Materials Project"}], "energy_above_that_mixture_meV_per_atom": 16}, "structure": {"cell": {"a": 13.518, "b": 5.774, "c": 12.435, "beta": 96.18}, "sites": [["Ca", "8f", 0.2272, 0.1898, 0.3534], ["Te", "4e", 0, 0.8813, 0.25], ["Te", "8f", 0.1417, 0.1729, 0.0648], ["O", "8f", 0.0666, 0.0786, 0.3509], ["O", "8f", 0.1199, 0.0971, 0.6522], ["O", "8f", 0.1973, 0.3447, 0.1825], ["O", "8f", 0.244, 0.4835, 0.974]], "relaxed_in": "r²SCAN", "before_relaxation": {"source": "a guess, made by putting other elements into another crystal's structure, and relaxing or resizing it with learned potentials", "space_group": "C2/c", "cell": {"a": 13.514, "b": 5.78, "c": 12.391, "beta": 96.68}, "sites": [["Ca", "8f", 0.2277, 0.1869, 0.353], ["Te", "4e", 0, 0.8754, 0.25], ["Te", "8f", 0.1409, 0.1702, 0.0633], ["O", "8f", 0.0672, 0.0731, 0.3531], ["O", "8f", 0.1203, 0.1004, 0.6523], ["O", "8f", 0.1943, 0.346, 0.1827], ["O", "8f", 0.2425, 0.4842, 0.9725]]}}, "notes_on_the_results": {"notes": ["Through its 6 O, Ca shares edges with 1 Ca and 1 Te, and corners with 2 Ca (Ca–O–Ca 119°) and 5 Te. Through its 4 O, Te1 shares corners with 4 Ca and 2 Te (Te–O–Te 122°). Through its 3 O, Te2 shares an edge with 1 Ca, and corners with 3 Ca and 1 Te (Te–O–Te 122°).", "Another structure of this formula, one built by analogy with a form of Pb₂Te₃O₈, in space group Cmcm, lies 12 meV per atom below the crystal. That structure has a formation energy of −1.901 eV per atom and 15.3 Å³ per atom, and is listed with 78 atoms in its primitive cell. On its own mesh of k-points, that structure's gap is 3.5 eV in r²SCAN.", "The relaxed crystal is itself among the listed phases, one built by analogy with a form of Mg₂Te₃O₈.", "No moments survive from a start with parallel spins.", "The band gap is direct, at the zone-boundary point k = (0.5, 0.5, −0.5). Here k is in the reciprocal axes of the conventional cell."]}, "run_times": {"relaxation_and_ground_state": ["The learned potential PET-MAD, first guess at the structure, which DFT may not use (26 atoms): 13 s on 4 vCPUs (AMD EPYC).", "Our DFT code, r²SCAN single point, 2 runs (26 atoms): 15 s (24 k-points, spin-polarised) and 18 s (96 k-points) on 16 vCPUs (AMD EPYC).", "Our DFT code, r²SCAN single point (26 atoms, 15 k-points): 14 s on 4 vCPUs (AMD EPYC).", "Our DFT code, r²SCAN relaxation (26 atoms, 24 k-points, 7 steps): 15 s on 16 vCPUs (AMD EPYC).", "Our DFT code, r²SCAN single point with band energies, 2 runs (26 atoms, 24 k-points): 13 s (bands at 24 k-points) and 21 s (bands at 51 k-points) on 16 vCPUs (AMD EPYC).", "Our DFT code, r²SCAN+SOC single point with band energies (26 atoms, 15 k-points, bands at 12 k-points): 20 s on 16 vCPUs (AMD EPYC).", "Together these used 29 vCPU-minutes."]}}